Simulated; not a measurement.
{"formula": "Ca5Mg", "space_group": "Cmmm", "property": "plasma frequency and Fermi velocity", "method": {"name": "r²SCAN", "program": "The DFT code and BoltzTraP2 26.3.1", "known_error": "In our tests on 28 metals, its plasma frequencies missed the measured ones by 13% in the median and were mostly too high, most of all in the magnets Fe and FeSn, at 1.7 and 2.6 times the measured."}, "notes": ["BoltzTraP2 interpolated the bands from 1035 irreducible k-points. The sums over the Fermi surface are at 300 K, without spin–orbit coupling. The plasma frequency is Drude's, unscreened. All electrons are taken to have one mean free path λ, which isn't calculated. Correlations that make electrons heavier are left out."], "structure": {"cell": {"a": 5.343, "b": 15.989, "c": 5.455}, "sites": [["Ca", "2a", 0, 0, 0], ["Ca", "4i", 0, 0.3378, 0], ["Ca", "4j", 0, 0.1581, 0.5], ["Mg", "2c", 0.5, 0, 0.5]], "relaxed_in": "r²SCAN", "starting_structure": "a calculated one from the Alexandria database"}, "values": {"plasma_frequency_eV": 3.78, "rms_fermi_velocity_1e5_m_per_s": 4.45, "resistivity_times_mean_free_path_1e-16_ohm_m2": 16.6, "lowest_plasma_frequency_eV": 3.5, "highest_plasma_frequency_eV": 3.99, "resistivity_times_mean_free_path_along_best_axis_1e-16_ohm_m2": 15.1, "resistivity_times_mean_free_path_along_worst_axis_1e-16_ohm_m2": 19.3}, "ground_state": {"method": "r²SCAN", "program": "dft", "energy_above_hull_meV_per_atom": 35, "magnetic_order": "none"}, "notes_on_the_results": {"notes": ["The plasma frequency is 3.99 eV along c, 3.82 along a and 3.50 along b, with a root mean square of 3.78. On their own k-mesh, these sums have 1.07 states per eV and atom at the Fermi level.", "The resistivity times λ is 15.1 × 10⁻¹⁶ Ω m² along c, 16.0 along a and 19.3 along b, with a harmonic mean of 16.6."]}, "run_times": {"this_property": ["r²SCAN single point with band energies (6 atoms, 200 k-points, bands at 62 k-points): 16 s on 4 vCPUs (Intel Xeon).", "r²SCAN single point with band energies, 6 runs (6 atoms, 200 k-points): from 8 s (bands at 320 k-points) to 23 s (bands at 375 k-points) on 16 vCPUs (Intel Xeon), summing to 93 s.", "BoltzTraP2, band interpolation and Boltzmann transport, 4 runs (6 atoms, 7 bands): from 4 s (62 irreducible k-points) to 10 s (1,035 irreducible k-points) on 4 vCPUs (Intel Xeon), summing to 23 s.", "Together these used 27 vCPU-minutes."]}}